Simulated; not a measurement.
{"material": "amorphous SiO₂/largely crystalline HfO₂ with an oxide layer of 75% Mg and 25% Y", "family": "dipole layers between amorphous silica and largely crystalline hafnia", "design": {"dopant": "Mg", "codopant": "Y", "share": 25}, "added_cations_1e14_per_cm2": {"Mg": 5.44, "Y": 1.81}, "method": "Learned potentials made this structure. NEP89 quenched the two films, and PET-MAD relaxed them, and then, with every mass set to 25 u, melted the middle of the stack at 5000 K, held it at 3200 K for 4.5 ps, cooled it to 1400 K in 9 ps and then to 100 K, and relaxed it. r²SCAN at 500 eV (PAW, Γ point, dipole correction) then relaxed it for up to 12 steps, towards 0.12 eV/Å. Atoms tagged 0 stayed where the potentials put them, and those tagged 2 moved as one body. The undoped stacks' and crystalline oxides' values were calculated beforehand in the DFT code, with the same PAW files. A threshold shift is the vacuum step of a blank, which is the same stack with a layer of HfO₂, less this stack's.", "check_against_measurements": "This method missed its check: for six elements, differences between mean shifts were 0.32 V off, where 0.25 was allowed and predicting no change gives 0.44. That supports a large change's direction, and not its size. The other quantities are unchecked. Measured with Y alone, in other stacks: −0.14 V for 0.1 nm of its oxide, and −0.22 V for 0.7 nm (Zheng et al., IEEE Transactions on Electron Devices, 2022).", "limits": "There is no silicon channel, gate metal or fixed charge, and the layer was put at the interface by hand. The potentials have no explicit long-range electrostatics. PET-MAD's energies favour large dipoles more than r²SCAN's do, so it probably exaggerates differences between layers. The slab's free faces can set its gap. The melt's height is fixed by an assumed volume for each oxide, which the added thickness mostly repeats.", "note": "This is one small glass. Its step scatters from glass to glass by 0.6 to 1.2 V, depending on the layer, so only the mean of many is a prediction. A state's shares are as the DFT code divides it among the atoms, and another division would give other shares.", "zero_of_the_shifts": "The blank only adds HfO₂ to HfO₂, which should shift nothing, yet its vacuum step lies 0.26 ± 0.05 V from that of the stack with no layer, for an unknown cause. So the zero of these shifts is unsure by about that much, and those from the blank were mostly more negative than the measured ones.", "threshold_shift_of_all_cells_V": {"mean": -0.3, "standard_error": 0.068, "cells": 128, "mean_from_the_stack_with_no_layer": -0.035}, "r2SCAN": {"vacuum_step_hafnia_less_silica_eV": -1.103, "slab_gap_eV": 3.656, "highest_filled_state_shares": {"O": 0.94, "Si": 0.04, "Hf": 0.0, "Mg": 0.02, "Y": 0.0}, "lowest_empty_state_shares": {"O": 0.4, "Si": 0.0, "Hf": 0.57, "Mg": 0.0, "Y": 0.02}, "threshold_shift_V": 0.649, "largest_force_left_eV_per_angstrom": 0.115, "dopants": {"Mg": {"effective_coordination_number": 4.2, "oxygen_bond_angstrom": 2.027, "share_of_its_oxygens_on_Si": 0.68, "share_of_its_oxygens_on_Hf": 0.45}, "Y": {"effective_coordination_number": 4.97, "oxygen_bond_angstrom": 2.254, "share_of_its_oxygens_on_Si": 0.64, "share_of_its_oxygens_on_Hf": 0.73}}, "Si_O_Si_bridges": 39, "oxygens_on_one_Si": 18, "O_O_bonds": 0}, "structure_from_the_learned_potentials": {"cell_angstrom": [10.5, 10.5, 29.0], "elements": "O O Si Si Si O O O Si O O Si O O Si O Si O Si Si O O O O O Si O Si O O O O Si O Si Si O O Si O O O O Si O O O O O O Si O O Si O O O O O O Si O Si O Si Si O O O Si Si O O O O O O O Hf O O Hf O Hf O Hf Hf O Hf O Hf Hf O O Hf O O O Hf O O O O O O Hf O O Hf O O Hf O O Hf O Hf O Hf O Hf Hf Hf O Hf O Hf O O O Hf O O O O O O O O O Hf O O Hf Mg O O O O Mg O Mg O O Mg Y Y Mg O Mg O", "tags": "11100011100110011011101000011110000000100010011110101111001111101011100022111121112122111221121122212221122111211111211112212211121212112211111211111111111111111", "positions_angstrom": [[6.141, 0.309, 11.108], [10.14, 3.657, 11.544], [8.011, 4.999, 15.349], [5.177, 0.056, 7.132], [10.236, 8.836, 7.518], [8.065, 0.122, 8.831], [4.799, 6.697, 18.212], [0.812, 7.43, 12.359], [6.074, 3.018, 14.018], [1.141, 4.42, 7.912], [4.697, 5.555, 5.952], [0.917, 0.822, 14.253], [0.388, 1.453, 12.877], [2.021, 5.082, 5.547], [1.091, 3.98, 6.345], [10.184, 7.867, 14.784], [6.142, 0.596, 12.696], [6.965, 6.523, 7.095], [9.107, 10.134, 9.961], [4.732, 3.993, 9.53], [1.416, 6.269, 9.939], [5.476, 10.496, 8.695], [8.085, 6.839, 9.514], [4.266, 1.364, 6.733], [8.49, 2.088, 7.102], [3.159, 6.142, 6.077], [2.283, 10.496, 5.762], [5.211, 0.942, 9.952], [5.872, 2.01, 15.266], [3.698, 0.852, 10.57], [6.061, 7.654, 11.07], [9.384, 10.019, 6.722], [2.674, 8.983, 6.275], [4.204, 9.258, 6.853], [2.622, 1.268, 6.745], [8.585, 3.684, 6.759], [8.774, 4.814, 7.939], [2.877, 6.382, 7.665], [2.164, 0.814, 9.917], [6.706, 0.15, 6.526], [2.934, 7.616, 5.394], [1.292, 8.655, 7.107], [2.223, 1.532, 14.795], [8.154, 0.487, 7.253], [1.854, 2.555, 6.167], [8.368, 9.079, 10.941], [3.183, 4.36, 9.29], [7.273, 4.064, 14.264], [2.474, 4.57, 12.44], [9.471, 7.399, 7.325], [4.042, 4.666, 12.41], [7.084, 4.106, 6.168], [8.213, 6.948, 12.31], [0.044, 2.137, 11.437], [5.311, 2.471, 9.469], [4.652, 0.268, 13.364], [10.009, 3.853, 5.912], [5.543, 4.683, 8.315], [6.482, 2.176, 12.717], [7.442, 6.5, 15.254], [7.708, 7.559, 10.929], [4.581, 3.691, 13.682], [0.982, 8.095, 13.808], [2.164, 1.002, 8.305], [4.963, 7.663, 12.26], [2.068, 5.464, 8.728], [1.404, 2.082, 10.518], [1.722, 9.96, 10.649], [4.959, 4.406, 11.091], [8.352, 6.4, 7.958], [6.032, 5.204, 6.842], [10.206, 9.215, 9.099], [9.378, 3.291, 21.962], [1.873, 10.152, 21.343], [7.603, 9.244, 19.925], [3.086, 8.001, 19.86], [7.045, 9.118, 16.126], [1.092, 1.916, 17.772], [3.315, 8.552, 21.792], [7.649, 4.562, 19.935], [5.471, 9.17, 18.821], [5.387, 9.894, 15.188], [9.957, 8.635, 23.606], [5.879, 3.774, 20.654], [1.903, 1.557, 23.268], [3.084, 1.515, 21.605], [3.672, 8.584, 17.88], [5.007, 5.711, 20.796], [7.864, 9.47, 17.948], [4.132, 3.334, 21.758], [8.69, 1.372, 21.757], [0.591, 10.314, 19.622], [0.241, 8.408, 19.62], [6.814, 4.708, 22.502], [5.904, 10.427, 20.642], [5.2, 3.975, 18.801], [9.769, 6.985, 21.721], [7.216, 7.698, 23.533], [5.94, 6.572, 22.581], [3.778, 2.916, 17.028], [9.884, 10.127, 21.467], [1.508, 3.507, 21.468], [1.984, 8.603, 23.422], [6.834, 1.908, 20.873], [1.416, 9.727, 13.763], [0.63, 6.878, 23.182], [1.727, 6.767, 21.483], [2.098, 1.687, 19.872], [6.059, 7.329, 19.628], [2.294, 4.797, 19.352], [1.896, 4.982, 23.491], [3.13, 1.278, 18.042], [9.643, 3.436, 18.0], [4.378, 0.144, 16.846], [9.717, 1.512, 17.133], [4.489, 8.233, 16.026], [8.723, 5.195, 21.723], [7.526, 7.113, 18.173], [0.666, 3.242, 19.484], [4.531, 6.168, 12.865], [1.2, 6.757, 19.36], [3.027, 5.128, 21.782], [0.515, 3.34, 23.162], [2.061, 7.2, 14.677], [8.386, 8.495, 22.128], [9.899, 1.375, 23.45], [0.749, 6.154, 15.985], [10.175, 5.109, 19.975], [9.773, 10.136, 17.926], [7.383, 10.288, 22.126], [3.646, 5.006, 17.6], [9.92, 5.166, 23.503], [9.922, 1.616, 20.009], [5.4, 8.343, 21.344], [7.44, 6.853, 21.119], [2.279, 6.949, 17.548], [3.945, 6.718, 22.843], [4.311, 10.476, 22.03], [3.593, 8.354, 11.774], [10.306, 6.368, 17.757], [8.728, 5.224, 18.355], [4.588, 1.188, 19.559], [2.195, 9.959, 18.268], [0.691, 10.225, 23.056], [0.803, 5.228, 11.654], [2.047, 4.684, 16.149], [10.184, 0.877, 15.336], [4.688, 5.446, 15.971], [7.668, 1.017, 17.616], [1.767, 8.033, 10.774], [5.488, 8.215, 13.719], [6.066, 6.834, 16.597], [9.63, 5.038, 15.381], [7.484, 4.42, 16.84], [3.034, 3.226, 15.125], [6.076, 2.571, 17.336], [8.062, 8.196, 14.035], [3.068, 10.176, 12.272], [9.581, 0.97, 10.728], [3.994, 6.804, 14.724], [7.088, 10.251, 13.696]]}, "structure_after_r2SCAN": {"cell_angstrom": [10.5, 10.5, 29.0], "elements": "O O Si Si Si O O O Si O O Si O O Si O Si O Si Si O O O O O Si O Si O O O O Si O Si Si O O Si O O O O Si O O O O O O Si O O Si O O O O O O Si O Si O Si Si O O O Si Si O O O O O O O Hf O O Hf O Hf O Hf Hf O Hf O Hf Hf O O Hf O O O Hf O O O O O O Hf O O Hf O O Hf O O Hf O Hf O Hf O Hf Hf Hf O Hf O Hf O O O Hf O O O O O O O O O Hf O O Hf Mg O O O O Mg O Mg O O Mg Y Y Mg O Mg O", "tags": "11100011100110011011101000011110000000100010011110101111001111101011100022111121112122111221121122212221122111211111211112212211121212112211111211111111111111111", "positions_angstrom": [[6.204, 0.338, 11.067], [10.194, 3.714, 11.486], [8.181, 5.096, 15.219], [5.177, 0.056, 7.132], [10.236, 8.836, 7.518], [8.065, 0.122, 8.831], [4.973, 6.809, 18.106], [0.901, 7.497, 12.343], [6.246, 3.134, 13.905], [1.141, 4.42, 7.912], [4.697, 5.555, 5.952], [1.009, 0.916, 14.175], [0.364, 1.493, 12.832], [2.021, 5.082, 5.547], [1.091, 3.98, 6.345], [10.308, 7.979, 14.745], [6.259, 0.687, 12.639], [6.965, 6.523, 7.095], [9.129, 10.155, 9.952], [4.728, 4.0, 9.516], [1.46, 6.285, 9.95], [5.476, 10.496, 8.695], [8.131, 6.852, 9.501], [4.266, 1.364, 6.733], [8.49, 2.088, 7.102], [3.159, 6.142, 6.077], [2.283, 10.496, 5.762], [5.242, 0.962, 9.94], [6.09, 2.138, 15.164], [3.734, 0.876, 10.565], [6.127, 7.686, 10.992], [9.384, 10.019, 6.722], [2.674, 8.983, 6.275], [4.204, 9.258, 6.853], [2.622, 1.268, 6.745], [8.585, 3.684, 6.759], [8.774, 4.814, 7.939], [2.877, 6.382, 7.665], [2.194, 0.833, 9.915], [6.706, 0.15, 6.526], [2.934, 7.616, 5.394], [1.292, 8.655, 7.107], [2.334, 1.649, 14.63], [8.154, 0.487, 7.253], [1.854, 2.555, 6.167], [8.425, 9.102, 10.968], [3.177, 4.354, 9.288], [7.45, 4.184, 14.104], [2.551, 4.624, 12.512], [9.471, 7.399, 7.325], [4.12, 4.745, 12.388], [7.084, 4.106, 6.168], [8.273, 6.935, 12.272], [0.072, 2.187, 11.387], [5.328, 2.489, 9.465], [4.78, 0.358, 13.327], [10.009, 3.853, 5.912], [5.543, 4.683, 8.315], [6.592, 2.269, 12.599], [7.609, 6.597, 15.154], [7.772, 7.574, 10.906], [4.734, 3.789, 13.628], [1.098, 8.201, 13.766], [2.164, 1.002, 8.305], [5.058, 7.739, 12.2], [2.068, 5.464, 8.728], [1.46, 2.112, 10.518], [1.758, 9.981, 10.642], [4.988, 4.475, 11.048], [8.352, 6.4, 7.958], [6.032, 5.204, 6.842], [10.206, 9.215, 9.099], [9.579, 3.399, 21.842], [2.074, 10.259, 21.223], [7.803, 9.33, 19.821], [3.297, 8.119, 19.755], [7.206, 9.18, 16.03], [1.268, 2.005, 17.663], [3.516, 8.66, 21.671], [7.841, 4.665, 19.814], [5.683, 9.269, 18.695], [5.55, 9.99, 15.115], [10.158, 8.743, 23.486], [6.077, 3.875, 20.536], [2.104, 1.664, 23.148], [3.285, 1.623, 21.485], [3.845, 8.692, 17.79], [5.211, 5.818, 20.679], [8.036, 9.553, 17.845], [4.333, 3.441, 21.638], [8.891, 1.48, 21.637], [0.785, 10.419, 19.504], [0.458, 8.515, 19.528], [7.015, 4.816, 22.382], [6.104, 10.529, 20.534], [5.394, 4.083, 18.68], [9.97, 7.093, 21.6], [7.417, 7.806, 23.413], [6.141, 6.68, 22.461], [3.934, 3.027, 16.903], [10.084, 10.234, 21.346], [1.709, 3.615, 21.348], [2.185, 8.711, 23.302], [7.034, 2.014, 20.746], [1.526, 9.826, 13.705], [0.83, 6.986, 23.061], [1.928, 6.875, 21.363], [2.285, 1.807, 19.762], [6.243, 7.42, 19.518], [2.496, 4.918, 19.25], [2.097, 5.09, 23.371], [3.309, 1.398, 17.943], [9.834, 3.546, 17.891], [4.579, 0.281, 16.758], [9.871, 1.618, 17.082], [4.63, 8.35, 15.93], [8.924, 5.303, 21.602], [7.702, 7.191, 18.058], [0.859, 3.358, 19.369], [4.604, 6.256, 12.806], [1.366, 6.85, 19.256], [3.228, 5.236, 21.662], [0.716, 3.448, 23.042], [2.207, 7.341, 14.621], [8.587, 8.602, 22.008], [10.1, 1.483, 23.33], [0.908, 6.27, 15.905], [10.359, 5.217, 19.862], [9.94, 10.236, 17.861], [7.584, 10.396, 22.006], [3.828, 5.112, 17.492], [10.12, 5.274, 23.383], [10.108, 1.728, 19.883], [5.601, 8.451, 21.224], [7.64, 6.962, 21.002], [2.447, 7.065, 17.449], [4.146, 6.826, 22.723], [4.512, 10.584, 21.909], [3.685, 8.438, 11.74], [10.474, 6.471, 17.667], [8.891, 5.317, 18.224], [4.772, 1.298, 19.458], [2.389, 10.074, 18.163], [0.892, 10.333, 22.936], [0.868, 5.267, 11.668], [2.199, 4.8, 16.054], [10.326, 0.954, 15.303], [4.86, 5.569, 15.873], [7.826, 1.097, 17.532], [1.873, 8.054, 10.762], [5.644, 8.301, 13.622], [6.24, 6.952, 16.486], [9.804, 5.147, 15.261], [7.668, 4.488, 16.701], [3.131, 3.335, 15.01], [6.241, 2.644, 17.23], [8.197, 8.295, 13.922], [3.159, 10.256, 12.262], [9.623, 1.011, 10.668], [4.124, 6.918, 14.662], [7.23, 10.37, 13.634]]}, "run_times": ["melt and quench of 2 cells with the learned potential PET-MAD, 64 runs (161 atoms): 2,203 to 5,291 s each on 4 vCPUs (AMD EPYC, Intel Xeon).", "r²SCAN relaxation, 128 runs (161 atoms): 107 to 1,640 s each on 16 vCPUs (AMD EPYC, Intel Xeon).", "HSE06 single point, 4 runs (161 atoms): 355 to 599 s each on 16 vCPUs (AMD EPYC)."]}